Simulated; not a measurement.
{"formula": "Sr2Zn2Sb3", "space_group": "C2/m", "property": "orbital make-up of the electronic states", "method": {"name": "r²SCAN+rVV10, with Löwdin's projections of the states", "program": "our DFT code", "known_error": "In our tests on 61 crystals, our DFT code and VASP agreed within 0.05 eV on a centre and 1 point on a share nine times in ten, but another choice of orbitals often changes a share by 10 to 60% of itself, and typically moves a centre by 0.1 eV, or by 0.3 for an early metal's d and 0.7 for a metal's p."}, "notes": ["Our DFT code projects the states on free atoms' orbitals, made orthogonal by Löwdin's method, and our own script averages over energy, so counts and shares are approximate.", "A shell's centre is the mean energy of the middle 80% of its filled states, over all its element's atoms, and its marks are the means around their 10% and 90% points. Its count includes its share of the bonds, so a formally empty shell has one too.", "In our tests against measurement (in arXiv:1505.05245 and arXiv:2007.11150), r²SCAN put the d states of Zn and Cd 1.6 to 3.2 eV too high.", "Energies are from the valence-band top, and states are counted down to −17 eV. A shell may have gaps between its marks, so its centre is a mean and needn't be a level. Weight in a distant band can pull a mark far out, and the centre too.", "The shares of the highest filled and the lowest empty state are means over any states that are degenerate with them. Those within 0.3 eV can differ, since a flatter band nearby can outweigh that state.", "The rest of the states lies in shells that aren't named, such as most elements' outer s, or in no orbital, as between the atoms. At the lowest empty state it is so large that the named shells are a poor description. Most metals' empty p shells aren't projected on, so their neighbours' counts and shares take in part of that weight.", "The empty d shell of Sr is projected on for the shares, and not for the counts.", "The d shell of Sr is wide enough to take in part of the neighbours' states, so its weight in the filled states can be too high.", "These states are calculated without spin–orbit coupling, which would split Sb 5p, and could mix or swap the make-up of the band edges.", "The remaining notes are on the crystal's structure and ground state.", "The ground state's two gaps alone don't show whether spin–orbit coupling has inverted the bands."], "caution": "The crystal's structure or ground state is in some doubt; see the notes after the results.", "values": {"filled_shells": {"Zn 3d": {"electrons_per_atom": 10.0, "centre_eV": -7.74, "lower_mark_eV": -7.9, "upper_mark_eV": -7.5}, "Sb 5s": {"electrons_per_atom": 1.8, "centre_eV": -9.58, "lower_mark_eV": -10.8, "upper_mark_eV": -5.9}, "Sb 5p": {"electrons_per_atom": 4.6, "centre_eV": -2.61, "lower_mark_eV": -5.1, "upper_mark_eV": -1.1}}, "shares_within_0.3_eV_of_the_valence_band_top_percent": {"Sb 5p": 82, "Sr 4d": 14, "Zn 3d": 1, "the rest": 3}, "shares_within_0.3_eV_of_the_conduction_band_bottom_percent": {"Sr 4d": 33, "Sb 5p": 31, "Sb 5s": 6, "Zn 3d": 1, "the rest": 30}, "shares_of_the_highest_filled_state_percent": {"Sb 5p": 88, "Sr 4d": 9, "Zn 3d": 1, "the rest": 2}, "shares_of_the_lowest_empty_state_percent": {"Sr 4d": 31, "Sb 5p": 20, "Sb 5s": 7, "the rest": 41}}, "structure": {"cell": {"a": 17.222, "b": 4.567, "c": 12.651, "beta": 126.65}, "sites": [["Sr", "4i", 0.1003, 0, 0.4426], ["Sr", "4i", 0.2384, 0, 0.8426], ["Zn", "4i", 0.0924, 0, 0.154], ["Zn", "4i", 0.4611, 0, 0.1914], ["Sb", "4i", 0.1068, 0, 0.9535], ["Sb", "4i", 0.3453, 0, 0.6989], ["Sb", "4i", 0.4162, 0, 0.3673]], "relaxed_in": "r²SCAN+rVV10", "starting_structure": "a calculated one, made by putting other elements into a structure from the Materials Project or the Crystallography Open Database and relaxing it with the learned potential PET-OMat"}, "ground_state": {"method": "r²SCAN+rVV10", "program": "our DFT code", "energy_above_hull_meV_per_atom": 0, "magnetic_order": "none"}, "notes_on_the_results": {"notes": ["The remaining notes are on the crystal's structure and ground state.", "In r²SCAN+rVV10, a gap as narrow as this crystal's is often half the real one, or less."]}, "run_times": {"this_property": ["Our DFT code, r²SCAN+rVV10 single point with density of states, 2 runs (14 atoms, 7×7×7 k-mesh, 13×13×13 k-mesh for the density of states): 2.6 to 3.3 min each on 16 vCPUs (AMD EPYC).", "Of these, the runs added for the analysis of the shells (methods run: r²SCAN+rVV10) used 42 vCPU-minutes.", "Of these, the runs added for the analysis of the band edges (methods run: r²SCAN+rVV10) used 53 vCPU-minutes.", "A calculation may also rest on runs that weren't added for it."]}}